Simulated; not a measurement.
{"molecule": "VO2Br", "what": "The cross section and rate for the ionisation of bromodioxovanadium by electrons, with its polarisability, in the gas", "formula": "BrO2V", "about": "Each species is calculated as one molecule in vacuum, in its lowest form found. Molecules are chosen to fill series, and some have never been made.", "series": ["The ions of MO2Br, in the gas", "The ions of VO2X, in the gas", "The ions of VOₙBr, in the gas"], "method": {"structure": "The lowest form found of the neutral, a singlet, from starts that the learned potential OrbMol-v2 proposed. It was relaxed in ωB97X-D3(BJ), in PySCF.", "cross_section": "The binary-encounter-Bethe (BEB) model of Kim and Rudd (Phys. Rev. A 50, 3954), a formula with no fitted constant, on the binding and kinetic energies of Hartree–Fock orbitals from PySCF 2.15.1. Those are in def2-TZVP. The level with the largest share (95%) of the orbital that ωB97X-D3(BJ)'s ion lacks is moved to ωB97M-V's vertical ionisation energy, as is any that lies above that, and the others keep Hartree–Fock's energies, which are often too deep. The rates depend strongly on those levels, so they're rougher than the peak. It's the total over all the ions that a collision gives, but leaves out excitation followed by autoionisation. Orbitals of like energies are listed together. Atoms beyond Ne have that basis uncontracted, and SBKJC core potentials, after Huo and Kim (Chem. Phys. Lett. 319, 576). Ionisation from those cores is left out.", "on_G₀W₀'s_levels": "The same sum, on ωB97X-D3(BJ)'s orbitals in that basis, with their binding energies from PySCF's G₀W₀ (density-fitted, by analytic continuation), and with no level moved. Each estimates a band of the photoelectron spectrum, without spin–orbit coupling, though beyond about 20 eV a real band often breaks up into satellites. Levels that DFT puts deeper than 40 eV only keep DFT's energies, and are marked so. A level's make-up is Löwdin's, in the free atoms' orbitals.", "dipole_and_polarisability": "ωB97M-V without its VV10 term, in PySCF, with all electrons in x2c-TZVPPall and diffuse functions. The polarisability is the electronic part alone, from the dipole in small static fields."}, "checks_against_measurements": ["On 1 measured peak cross section of a transition metal's compound, BEB on Hartree–Fock's levels is off by 0.30 Å² (2.0%), but that is too few to judge. BEB on G₀W₀'s levels is off by 9.7%.", "The rates, and the cross sections away from the peak, aren't checked.", "On 23 measured first photoelectron bands of transition metals' compounds (mostly closed shells), G₀W₀ is off by a mean of 0.25 eV (2.6%) and at most 0.7 eV, which passes the limit of 5% that was set beforehand. Their deeper levels aren't checked.", "On 16 measured polarisabilities (of hydrides, halides, three metallocenes and OsO4), ωB97M-V is off by a mean of 0.31 Å³ (3.6%), which passes the limit of 6% that was set beforehand, as do its trends. It had no case like this one, so this counts as unchecked."], "vertical_ionisation_energy_eV": {"ωB97M-V": 11.15, "PBE0-D3(BJ)": 11.04, "r²SCAN-D4": 10.84, "B2GP-PLYP-D3(BJ)": 11.02, "CCSD(T)": 11.1}, "Hartree–Fock_orbitals_[binding_eV,kinetic_eV,electrons]": [[12.0, 21.7, 2, "moved to the ionisation energy"], [12.2, 19.5, 2], [13.4, 28.9, 2], [13.8, 63.2, 2], [14.7, 63.9, 2], [15.3, 65.4, 4], [16.8, 82.4, 2], [17.2, 66.9, 2], [28.3, 14.4, 2], [34.6, 86.0, 4], [61.6, 74.8, 6], [94.3, 41.4, 2], [561.0, 794.6, 4]], "BEB_cross_section_Å²": {"12 eV": 0.106, "15 eV": 0.938, "20 eV": 2.99, "30 eV": 5.84, "50 eV": 8.27, "70 eV": 8.93, "100 eV": 8.91, "200 eV": 7.4, "500 eV": 4.54, "1000 eV": 2.81}, "its_peak": {"eV": 82, "Å²": 9.0}, "BEB_rate_coefficient_for_Maxwellian_electrons_m³_per_s": {"kT = 2 eV": {"value": 1.3e-16, "with_the_methods'_highest_and_lowest_ionisation_energies": [1.3e-16, 1.5e-16]}, "kT = 3 eV": {"value": 1.3e-15, "with_the_methods'_highest_and_lowest_ionisation_energies": [1.3e-15, 1.4e-15]}, "kT = 5 eV": {"value": 1e-14, "with_the_methods'_highest_and_lowest_ionisation_energies": [1e-14, 1.1e-14]}, "kT = 10 eV": {"value": 5.8e-14, "with_the_methods'_highest_and_lowest_ionisation_energies": [5.8e-14, 5.9e-14]}}, "on_G₀W₀'s_levels": {"G₀W₀_levels_[binding_eV,kinetic_eV,electrons,make-up]": [[11.2, 26.6, 2, "84% Br 4p"], [11.4, 22.1, 2, "88% Br 4p"], [12.0, 62.4, 2, "88% O 2p"], [12.3, 32.7, 2, "69% Br 4p, 22% O 2p"], [13.4, 73.5, 2, "69% O 2p, 21% V 3d"], [13.7, 63.8, 2, "61% O 2p, 23% V 3d"], [14.1, 71.6, 2, "63% O 2p, 36% V 3d"], [14.5, 83.9, 2, "58% O 2p, 31% V 3d"], [14.9, 70.8, 2, "63% O 2p, 33% V 3d"], [24.2, 14.9, 2, "93% Br 4s"], [28.9, 87.8, 4, "84% O 2s"], [52.2, 73.5, 6, "97% V 3p", "DFT's"], [79.6, 40.7, 2, "96% V 3s", "DFT's"], [524.3, 793.8, 4, "100% O 1s", "DFT's"]], "BEB_cross_section_Å²": {"12 eV": 0.156, "15 eV": 1.39, "20 eV": 3.78, "30 eV": 6.89, "50 eV": 9.53, "70 eV": 10.2, "100 eV": 10.2, "200 eV": 8.42, "500 eV": 5.15, "1000 eV": 3.18}, "its_peak": {"eV": 81, "Å²": 10.3}, "BEB_rate_coefficient_for_Maxwellian_electrons_m³_per_s": {"kT = 2 eV": 1.8e-16, "kT = 3 eV": 1.8e-15, "kT = 5 eV": 1.3e-14, "kT = 10 eV": 6.9e-14}, "agreement": "Its first level, at 11.17 eV, is within 1% of ωB97M-V's vertical ionisation energy without its spin–orbit shift. Its peak is 14% above that on Hartree–Fock's levels, and its rate at kT = 3 eV is 34% above theirs."}, "in_ωB97M-V": {"dipole_moment_D": 2.17, "mean_polarisability_Å³": 8.7}, "atoms_in_ωB97X-D3(BJ)_Å": "V 0.000 0.000 0.000; O -0.501 1.070 -1.022; O 0.586 0.695 1.270; Br 0.875 -2.021 -0.744", "run_times": ["ωB97X-D3(BJ) relaxations of a neutral species, with its vibrations, and its single points in four functionals and with spin–orbit coupling, and its ions at that structure, its Hartree–Fock orbitals and its dipole in small fields, in PySCF (4 atoms): 645 s on 4 vCPUs (AMD EPYC).", "ωB97X-D3(BJ) single points of a neutral and its cation, with the neutral's Hartree–Fock orbitals and G0W0 levels, in PySCF (4 atoms): 54 s on 4 vCPUs (AMD EPYC)."]}